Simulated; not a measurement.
{"material": "amorphous Tb₀.₈Mg₀.₂O₁.₄ on GaN", "family": "amorphous insulators on GaN and silicon carbide", "design": {"channel": "GaN", "host": "Tb", "guest": "Mg", "share": 0.2, "nitrogen": 0}, "what": "one periodic stack of amorphous Tb₀.₈Mg₀.₂O₁.₄ and GaN(0001), with two interfaces", "formula": "Ga120Mg9Tb36H18N120O72", "method": "Quenched from the melt with the learned potential PET-MAD, and partly relaxed in r²SCAN (our DFT code) with the channel's inner planes held. The barriers use this stack's line-up, HSE06 edges for the channel, and dielectric-dependent PBE0 edges for the vibrating glass. The channel is two mirrored halves, whose backs are capped with hydrogen and face each other across a gap.", "check_against_measurements": {"summary": "Barriers for holes were compared with 18 photoemission values from three groups, mostly of simple oxides on GaN. A change of insulator within one group's values was 0.63 eV off, against 1.03 eV for predicting no change, but among the metal oxides alone it was hardly better than predicting no change. Barriers for electrons failed the same check (1.6 eV off, no better than no change), and oxynitrides, the interface's own dipole and the other properties are unchecked.", "properties": {"barrier for holes": {"bar": "missed, with an error in a change of 0.63 eV, where 0.5 was allowed and predicting no change gives 1.03", "least_change_taken_as_resolved": "0.65 eV"}}, "failed": {"barrier for electrons": "an error in a change of 1.63 eV, against a bar of 0.50 and 1.60 for predicting no change"}}, "known_limit": "Against 12 measured cases on GaN and SiC, ten of this method's conduction edges were within about 0.8 eV, as often high as low. MgO's was about 3 eV too low, and that of an oxide of Al and Ti 1.5 eV too high. So a change in the barrier for electrons between insulators was no better than predicting none. Where our DFT code holds a lanthanide's 4f shell in the core, it uses pslibrary's PAW files with an added f projector. That projector was set by agreement with VASP, so a repeat in VASP isn't wholly independent.", "caveats": ["The learned potential treated Tb as Y. DFT has Tb with its 4f shell in the core, so the edges leave out any 4f levels.", "By our own rule, a cell is partly crystallised if its cations' strongest Bragg peak is over half a perfect crystal's. Glassy ones have 0.15 to 0.4 of it, and some lie between.", "The hybrid's gaps of these glasses can miss those of real films by about 2 eV either way. Silica's is 9.9 eV against a measured 8.9 (Afanas'ev and Stesmans, 2000), and MgO's barriers on GaN are 2.3 eV for holes and 0.1 for electrons, against a measured 1.2 and 2.8 (Supardan and colleagues, 2019)."], "quench_ps": 13.8, "partly_crystallised": false, "strongest_bragg_peak_of_the_cations": 0.242, "barriers_ev": {"electrons": 0.877, "holes": 1.419}, "r2scan_gap_at_one_k_point_ev": 2.09, "largest_force_left_ev_angstrom": 0.117, "structure_from_learned_potential": {"lattice_angstrom": [[9.567, 5.524, 0.0], [-9.567, 5.524, 0.0], [0.0, 0.0, 46.898]], "sites_fractional": [["Ga", 0.0057, 0.5033, 0.5974], ["Ga", 0.1681, 0.8287, 0.5993], ["Ga", 0.9927, 0.9886, 0.5964], ["Ga", 0.1761, 0.347, 0.5977], ["Ga", 0.3386, 0.6716, 0.5999], ["Ga", 0.3196, 0.1597, 0.6011], ["Ga", 0.5032, 0.5009, 0.602], ["Ga", 0.6653, 0.8341, 0.5975], ["Ga", 0.4955, 0.0034, 0.5983], ["Ga", 0.6659, 0.335, 0.5991], ["Ga", 0.8348, 0.6653, 0.5895], ["Ga", 0.8373, 0.1686, 0.598], ["N", 0.1716, 0.6672, 0.5839], ["N", 0.3277, 0.0002, 0.5849], ["N", 0.1595, 0.1666, 0.5856], ["N", 0.3437, 0.5075, 0.5846], ["N", 0.5007, 0.8384, 0.5845], ["N", 0.4937, 0.3295, 0.5869], ["N", 0.667, 0.6656, 0.5846], ["N", 0.8321, 0.0002, 0.5839], ["N", 0.6697, 0.1697, 0.5853], ["N", 0.8337, 0.4978, 0.5838], ["N", 0.0031, 0.8299, 0.5829], ["N", 0.0026, 0.3342, 0.5843], ["Ga", 0.1682, 0.6672, 0.543], ["Ga", 0.3326, 0.0005, 0.5434], ["Ga", 0.1667, 0.1674, 0.5435], ["Ga", 0.3352, 0.5017, 0.5433], ["Ga", 0.499, 0.8338, 0.5432], ["Ga", 0.4983, 0.3326, 0.5444], ["Ga", 0.6639, 0.6659, 0.5422], ["Ga", 0.833, 0.0004, 0.5426], ["Ga", 0.6669, 0.1667, 0.5433], ["Ga", 0.8333, 0.4973, 0.5418], ["Ga", 0.0028, 0.8347, 0.5414], ["Ga", 0.0005, 0.3329, 0.5428], ["N", 0.0, 0.5, 0.5292], ["N", 0.1667, 0.8333, 0.5292], ["N", 0.0, 0.0, 0.5292], ["N", 0.1667, 0.3333, 0.5292], ["N", 0.3333, 0.6667, 0.5292], ["N", 0.3333, 0.1667, 0.5292], ["N", 0.5, 0.5, 0.5292], ["N", 0.6667, 0.8333, 0.5292], ["N", 0.5, 0.0, 0.5292], ["N", 0.6667, 0.3333, 0.5292], ["N", 0.8333, 0.6667, 0.5292], ["N", 0.8333, 0.1667, 0.5292], ["Ga", 0.0, 0.5, 0.4875], ["Ga", 0.1667, 0.8333, 0.4875], ["Ga", 0.0, 0.0, 0.4875], ["Ga", 0.1667, 0.3333, 0.4875], ["Ga", 0.3333, 0.6667, 0.4875], ["Ga", 0.3333, 0.1667, 0.4875], ["Ga", 0.5, 0.5, 0.4875], ["Ga", 0.6667, 0.8333, 0.4875], ["Ga", 0.5, 0.0, 0.4875], ["Ga", 0.6667, 0.3333, 0.4875], ["Ga", 0.8333, 0.6667, 0.4875], ["Ga", 0.8333, 0.1667, 0.4875], ["N", 0.1667, 0.6667, 0.4739], ["N", 0.3333, 1.0, 0.4739], ["N", 0.1667, 0.1667, 0.4739], ["N", 0.3333, 0.5, 0.4739], ["N", 0.5, 0.8333, 0.4739], ["N", 0.5, 0.3333, 0.4739], ["N", 0.6667, 0.6667, 0.4739], ["N", 0.8333, 1.0, 0.4739], ["N", 0.6667, 0.1667, 0.4739], ["N", 0.8333, 0.5, 0.4739], ["N", 0.0, 0.8333, 0.4739], ["N", 1.0, 0.3333, 0.4739], ["Ga", 0.1667, 0.6667, 0.4321], ["Ga", 0.3333, 1.0, 0.4321], ["Ga", 0.1667, 0.1667, 0.4321], ["Ga", 0.3333, 0.5, 0.4321], ["Ga", 0.5, 0.8333, 0.4321], ["Ga", 0.5, 0.3333, 0.4321], ["Ga", 0.6667, 0.6667, 0.4321], ["Ga", 0.8333, 1.0, 0.4321], ["Ga", 0.6667, 0.1667, 0.4321], ["Ga", 0.8333, 0.5, 0.4321], ["Ga", 0.0, 0.8333, 0.4321], ["Ga", 1.0, 0.3333, 0.4321], ["N", 0.0, 0.5, 0.4185], ["N", 0.1667, 0.8333, 0.4185], ["N", 0.0, 0.0, 0.4185], ["N", 0.1667, 0.3333, 0.4185], ["N", 0.3333, 0.6667, 0.4185], ["N", 0.3333, 0.1667, 0.4185], ["N", 0.5, 0.5, 0.4185], ["N", 0.6667, 0.8333, 0.4185], ["N", 0.5, 0.0, 0.4185], ["N", 0.6667, 0.3333, 0.4185], ["N", 0.8333, 0.6667, 0.4185], ["N", 0.8333, 0.1667, 0.4185], ["Ga", 0.0, 0.5, 0.3768], ["Ga", 0.1667, 0.8333, 0.3768], ["Ga", 0.0, 0.0, 0.3768], ["Ga", 0.1667, 0.3333, 0.3768], ["Ga", 0.3333, 0.6667, 0.3768], ["Ga", 0.3333, 0.1667, 0.3768], ["Ga", 0.5, 0.5, 0.3768], ["Ga", 0.6667, 0.8333, 0.3768], ["Ga", 0.5, 0.0, 0.3768], ["Ga", 0.6667, 0.3333, 0.3768], ["Ga", 0.8333, 0.6667, 0.3768], ["Ga", 0.8333, 0.1667, 0.3768], ["N", 0.1667, 0.6667, 0.3631], ["N", 0.3333, 1.0, 0.3631], ["N", 0.1667, 0.1667, 0.3631], ["N", 0.3333, 0.5, 0.3631], ["N", 0.5, 0.8333, 0.3631], ["N", 0.5, 0.3333, 0.3631], ["N", 0.6667, 0.6667, 0.3631], ["N", 0.8333, 1.0, 0.3631], ["N", 0.6667, 0.1667, 0.3631], ["N", 0.8333, 0.5, 0.3631], ["N", 0.0, 0.8333, 0.3631], ["N", 1.0, 0.3333, 0.3631], ["H", 0.3333, 1.0, 0.3414], ["H", 0.1667, 0.1667, 0.3414], ["H", 0.3333, 0.5, 0.3414], ["H", 0.5, 0.8333, 0.3414], ["H", 0.6667, 0.6667, 0.3414], ["H", 0.6667, 0.1667, 0.3414], ["H", 0.8333, 0.5, 0.3414], ["H", 0.0, 0.8333, 0.3414], ["H", 1.0, 0.3333, 0.3414], ["Ga", 0.0023, 0.4994, 0.001], ["Ga", 0.1646, 0.8348, 0.9994], ["Ga", 0.0011, 0.9994, 0.9976], ["Ga", 0.1652, 0.3314, 0.0012], ["Ga", 0.3376, 0.6692, 0.0014], ["Ga", 0.3358, 0.1729, 0.9994], ["Ga", 0.5025, 0.5056, 0.0001], ["Ga", 0.676, 0.8347, 0.9985], ["Ga", 0.5022, 0.0003, 0.002], ["Ga", 0.6706, 0.3397, 0.0005], ["Ga", 0.833, 0.6656, 0.9977], ["Ga", 0.8411, 0.1688, 0.9995], ["N", 0.1695, 0.6703, 0.0134], ["N", 0.3339, 0.0026, 0.0129], ["N", 0.1668, 0.1648, 0.0135], ["N", 0.3329, 0.5001, 0.0142], ["N", 0.5064, 0.8351, 0.0138], ["N", 0.5023, 0.3368, 0.0135], ["N", 0.6706, 0.6679, 0.0136], ["N", 0.8384, 0.0021, 0.0133], ["N", 0.6704, 0.17, 0.0129], ["N", 0.837, 0.5033, 0.0139], ["N", 0.9983, 0.8326, 0.0128], ["N", 0.002, 0.3347, 0.0149], ["Ga", 0.167, 0.6674, 0.0552], ["Ga", 0.3329, 0.0003, 0.055], ["Ga", 0.1661, 0.1656, 0.055], ["Ga", 0.3333, 0.4997, 0.0555], ["Ga", 0.5016, 0.8333, 0.0554], ["Ga", 0.5002, 0.3338, 0.0552], ["Ga", 0.6678, 0.6671, 0.0549], ["Ga", 0.8343, 0.0001, 0.0548], ["Ga", 0.6681, 0.1677, 0.0551], ["Ga", 0.8339, 0.5012, 0.0553], ["Ga", 0.9991, 0.8332, 0.0546], ["Ga", 0.0001, 0.3333, 0.0558], ["N", 0.0, 0.5, 0.069], ["N", 0.1667, 0.8333, 0.069], ["N", 0.0, 0.0, 0.069], ["N", 0.1667, 0.3333, 0.069], ["N", 0.3333, 0.6667, 0.069], ["N", 0.3333, 0.1667, 0.069], ["N", 0.5, 0.5, 0.069], ["N", 0.6667, 0.8333, 0.069], ["N", 0.5, 0.0, 0.069], ["N", 0.6667, 0.3333, 0.069], ["N", 0.8333, 0.6667, 0.069], ["N", 0.8333, 0.1667, 0.069], ["Ga", 0.0, 0.5, 0.1108], ["Ga", 0.1667, 0.8333, 0.1108], ["Ga", 0.0, 0.0, 0.1108], ["Ga", 0.1667, 0.3333, 0.1108], ["Ga", 0.3333, 0.6667, 0.1108], ["Ga", 0.3333, 0.1667, 0.1108], ["Ga", 0.5, 0.5, 0.1108], ["Ga", 0.6667, 0.8333, 0.1108], ["Ga", 0.5, 0.0, 0.1108], ["Ga", 0.6667, 0.3333, 0.1108], ["Ga", 0.8333, 0.6667, 0.1108], ["Ga", 0.8333, 0.1667, 0.1108], ["N", 0.1667, 0.6667, 0.1244], ["N", 0.3333, 1.0, 0.1244], ["N", 0.1667, 0.1667, 0.1244], ["N", 0.3333, 0.5, 0.1244], ["N", 0.5, 0.8333, 0.1244], ["N", 0.5, 0.3333, 0.1244], ["N", 0.6667, 0.6667, 0.1244], ["N", 0.8333, 1.0, 0.1244], ["N", 0.6667, 0.1667, 0.1244], ["N", 0.8333, 0.5, 0.1244], ["N", 0.0, 0.8333, 0.1244], ["N", 1.0, 0.3333, 0.1244], ["Ga", 0.1667, 0.6667, 0.1661], ["Ga", 0.3333, 1.0, 0.1661], ["Ga", 0.1667, 0.1667, 0.1661], ["Ga", 0.3333, 0.5, 0.1661], ["Ga", 0.5, 0.8333, 0.1661], ["Ga", 0.5, 0.3333, 0.1661], ["Ga", 0.6667, 0.6667, 0.1661], ["Ga", 0.8333, 1.0, 0.1661], ["Ga", 0.6667, 0.1667, 0.1661], ["Ga", 0.8333, 0.5, 0.1661], ["Ga", 0.0, 0.8333, 0.1661], ["Ga", 1.0, 0.3333, 0.1661], ["N", 0.0, 0.5, 0.1798], ["N", 0.1667, 0.8333, 0.1798], ["N", 0.0, 0.0, 0.1798], ["N", 0.1667, 0.3333, 0.1798], ["N", 0.3333, 0.6667, 0.1798], ["N", 0.3333, 0.1667, 0.1798], ["N", 0.5, 0.5, 0.1798], ["N", 0.6667, 0.8333, 0.1798], ["N", 0.5, 0.0, 0.1798], ["N", 0.6667, 0.3333, 0.1798], ["N", 0.8333, 0.6667, 0.1798], ["N", 0.8333, 0.1667, 0.1798], ["Ga", 0.0, 0.5, 0.2215], ["Ga", 0.1667, 0.8333, 0.2215], ["Ga", 0.0, 0.0, 0.2215], ["Ga", 0.1667, 0.3333, 0.2215], ["Ga", 0.3333, 0.6667, 0.2215], ["Ga", 0.3333, 0.1667, 0.2215], ["Ga", 0.5, 0.5, 0.2215], ["Ga", 0.6667, 0.8333, 0.2215], ["Ga", 0.5, 0.0, 0.2215], ["Ga", 0.6667, 0.3333, 0.2215], ["Ga", 0.8333, 0.6667, 0.2215], ["Ga", 0.8333, 0.1667, 0.2215], ["N", 0.1667, 0.6667, 0.2352], ["N", 0.3333, 1.0, 0.2352], ["N", 0.1667, 0.1667, 0.2352], ["N", 0.3333, 0.5, 0.2352], ["N", 0.5, 0.8333, 0.2352], ["N", 0.5, 0.3333, 0.2352], ["N", 0.6667, 0.6667, 0.2352], ["N", 0.8333, 1.0, 0.2352], ["N", 0.6667, 0.1667, 0.2352], ["N", 0.8333, 0.5, 0.2352], ["N", 0.0, 0.8333, 0.2352], ["N", 1.0, 0.3333, 0.2352], ["H", 0.3333, 1.0, 0.2569], ["H", 0.1667, 0.1667, 0.2569], ["H", 0.3333, 0.5, 0.2569], ["H", 0.5, 0.8333, 0.2569], ["H", 0.6667, 0.6667, 0.2569], ["H", 0.6667, 0.1667, 0.2569], ["H", 0.8333, 0.5, 0.2569], ["H", 0.0, 0.8333, 0.2569], ["H", 1.0, 0.3333, 0.2569], ["O", 0.8346, 0.6516, 0.9583], ["Tb", 0.3399, 0.0125, 0.9364], ["Tb", 0.1583, 0.1706, 0.9322], ["O", 0.3217, 0.3538, 0.7554], ["Tb", 0.5315, 0.389, 0.9323], ["O", 0.8488, 0.3387, 0.9098], ["O", 0.1589, 0.3253, 0.9619], ["Tb", 0.5068, 0.9075, 0.7744], ["O", 0.3457, 0.672, 0.6387], ["O", 0.6689, 0.8348, 0.6359], ["O", 0.9449, 0.1108, 0.841], ["O", 0.1966, 0.5324, 0.7966], ["Mg", 0.5058, 0.8858, 0.8736], ["O", 0.0052, 0.4939, 0.9617], ["Tb", 0.0317, 0.9584, 0.8545], ["O", 0.8972, 0.2858, 0.7906], ["O", 0.5809, 0.1344, 0.7754], ["Tb", 0.5322, 0.8401, 0.9382], ["Tb", 0.7452, 0.9252, 0.8215], ["O", 0.0056, 0.4986, 0.6356], ["O", 0.057, 0.0822, 0.6917], ["O", 0.8576, 0.1858, 0.9608], ["Tb", 0.1712, 0.6654, 0.9358], ["Tb", 0.9056, 0.4897, 0.8725], ["O", 0.4995, 0.236, 0.8264], ["O", 0.654, 0.4736, 0.8864], ["Tb", 0.172, 0.6446, 0.6667], ["Tb", 0.638, 0.1777, 0.7279], ["O", 0.6741, 0.3552, 0.6381], ["O", 0.4354, 0.2472, 0.7065], ["O", 0.1987, 0.9892, 0.7415], ["Tb", 0.6864, 0.1813, 0.9395], ["Tb", 0.5538, 0.4366, 0.7343], ["O", 0.2749, 0.8563, 0.7831], ["O", 0.8758, 0.8133, 0.8842], ["O", 0.6476, 0.1714, 0.6817], ["Tb", 0.6543, 0.6781, 0.8727], ["O", 0.7356, 0.4153, 0.7275], ["O", 0.1844, 0.4962, 0.9183], ["O", 0.1243, 0.6296, 0.7479], ["O", 0.9769, 0.9547, 0.635], ["Mg", 0.8585, 0.5035, 0.9412], ["O", 0.9916, 0.6418, 0.9091], ["O", 0.4262, 0.0084, 0.8636], ["O", 0.9055, 0.8614, 0.8156], ["O", 0.4387, 0.6788, 0.7603], ["O", 0.7112, 0.8892, 0.693], ["Tb", 0.5116, 0.7471, 0.7166], ["Mg", 0.2394, 0.8778, 0.8803], ["O", 0.1989, 0.367, 0.6372], ["Tb", 0.0886, 0.6564, 0.7929], ["O", 0.4923, 0.5136, 0.9614], ["O", 0.6216, 0.6717, 0.8261], ["Tb", 0.5623, 0.2362, 0.8709], ["Tb", 0.6495, 0.994, 0.6592], ["Tb", 0.2386, 0.4307, 0.8813], ["O", 0.1694, 0.9873, 0.9034], ["O", 0.6919, 0.9022, 0.8663], ["Tb", 0.2198, 0.1705, 0.7255], ["Tb", 0.9454, 0.6107, 0.7206], ["O", 0.3425, 0.1867, 0.9595], ["Tb", 0.8448, 0.3526, 0.6633], ["Mg", 0.2584, 0.8517, 0.7355], ["O", 0.0078, 0.087, 0.7515], ["Tb", 0.3484, 0.9968, 0.8204], ["O", 0.8916, 0.7166, 0.6838], ["Mg", 0.3194, 0.4893, 0.9461], ["Mg", 0.0103, 0.3396, 0.9382], ["O", 0.0694, 0.4514, 0.8571], ["Tb", 0.7731, 0.6361, 0.8003], ["Tb", 0.0856, 0.8932, 0.6696], ["O", 0.3411, 0.8313, 0.9091], ["O", 0.5106, 0.1932, 0.9152], ["Tb", 0.486, 0.2057, 0.6615], ["O", 0.2148, 0.0913, 0.8077], ["O", 0.5884, 0.6019, 0.7061], ["O", 0.722, 0.9516, 0.7769], ["O", 0.6912, 0.8379, 0.9597], ["O", 0.1496, 0.8484, 0.8431], ["O", 0.6398, 0.0183, 0.9073], ["Tb", 0.8344, 0.1362, 0.8809], ["O", 0.2807, 0.1404, 0.6407], ["O", 0.4919, 0.8615, 0.8212], ["Tb", 0.0553, 0.9494, 0.7768], ["O", 0.9941, 0.4865, 0.6929], ["O", 0.4946, 0.0271, 0.637], ["O", 0.8177, 0.1573, 0.726], ["O", 0.1619, 0.8368, 0.9594], ["O", 0.3476, 0.6722, 0.9615], ["O", 0.8529, 0.167, 0.6396], ["Tb", 0.2348, 0.5136, 0.7495], ["Tb", 0.3808, 0.31, 0.8015], ["O", 0.0372, 0.2135, 0.9012], ["O", 0.1647, 0.7912, 0.6979], ["Tb", 0.7047, 0.7023, 0.6673], ["O", 0.2912, 0.3948, 0.8318], ["O", 0.015, 0.9945, 0.9582], ["O", 0.3168, 0.5837, 0.6974], ["O", 0.6025, 0.4409, 0.7823], ["O", 0.504, 0.9968, 0.9617], ["O", 0.6818, 0.3585, 0.9605], ["O", 0.43, 0.6502, 0.8705], ["Mg", 0.8651, 0.1372, 0.7645], ["O", 0.7561, 0.2637, 0.8521], ["Tb", 0.9585, 0.818, 0.929], ["Tb", 0.0572, 0.3276, 0.8213], ["Tb", 0.0573, 0.1625, 0.6508], ["O", 0.3433, 0.3662, 0.912], ["O", 0.4678, 0.9233, 0.7279], ["Tb", 0.7132, 0.304, 0.8047], ["Tb", 0.403, 0.6334, 0.8229], ["Mg", 0.3589, 0.521, 0.6578], ["O", 0.94, 0.7149, 0.7678], ["Mg", 0.8821, 0.0296, 0.715], ["O", 0.1504, 0.8021, 0.6375], ["O", 0.8731, 0.534, 0.8205], ["O", 0.524, 0.5231, 0.6412]]}, "structure_after_r2scan": {"lattice_angstrom": [[9.567, 5.524, 0.0], [-9.567, 5.524, 0.0], [0.0, 0.0, 46.898]], "sites_fractional": [["Ga", 0.0036, 0.5018, 0.598], ["Ga", 0.1663, 0.8274, 0.5993], ["Ga", 0.9903, 0.9863, 0.5963], ["Ga", 0.1749, 0.3467, 0.5979], ["Ga", 0.3377, 0.6717, 0.6001], ["Ga", 0.3158, 0.1572, 0.6011], ["Ga", 0.5015, 0.4996, 0.6021], ["Ga", 0.6637, 0.8339, 0.5976], ["Ga", 0.4931, 0.0038, 0.5981], ["Ga", 0.6655, 0.3354, 0.5992], ["Ga", 0.8342, 0.6651, 0.5902], ["Ga", 0.8346, 0.1677, 0.5982], ["N", 0.1698, 0.6654, 0.5842], ["N", 0.3251, 0.9991, 0.5847], ["N", 0.1571, 0.1657, 0.5856], ["N", 0.3425, 0.5072, 0.5848], ["N", 0.499, 0.8386, 0.5846], ["N", 0.492, 0.3279, 0.5871], ["N", 0.6658, 0.665, 0.5848], ["N", 0.8306, 0.9999, 0.5839], ["N", 0.6683, 0.1697, 0.5853], ["N", 0.833, 0.4977, 0.5839], ["N", 0.0022, 0.8291, 0.5828], ["N", 0.001, 0.3332, 0.5846], ["Ga", 0.168, 0.6669, 0.5432], ["Ga", 0.3321, 0.0003, 0.5433], ["Ga", 0.1663, 0.1673, 0.5436], ["Ga", 0.3351, 0.5018, 0.5434], ["Ga", 0.4987, 0.8338, 0.5433], ["Ga", 0.4979, 0.3323, 0.5445], ["Ga", 0.664, 0.6659, 0.5425], ["Ga", 0.8328, 0.0006, 0.5427], ["Ga", 0.6669, 0.1668, 0.5434], ["Ga", 0.8334, 0.4976, 0.5421], ["Ga", 0.0026, 0.8344, 0.5415], ["Ga", 0.0003, 0.3329, 0.5431], ["N", 0.0, 0.5, 0.5292], ["N", 0.1667, 0.8333, 0.5292], ["N", 0.0, 0.0, 0.5292], ["N", 0.1667, 0.3333, 0.5292], ["N", 0.3333, 0.6667, 0.5292], ["N", 0.3333, 0.1667, 0.5292], ["N", 0.5, 0.5, 0.5292], ["N", 0.6667, 0.8333, 0.5292], ["N", 0.5, 0.0, 0.5292], ["N", 0.6667, 0.3333, 0.5292], ["N", 0.8333, 0.6667, 0.5292], ["N", 0.8333, 0.1667, 0.5292], ["Ga", 0.0, 0.5, 0.4875], ["Ga", 0.1667, 0.8333, 0.4875], ["Ga", 0.0, 0.0, 0.4875], ["Ga", 0.1667, 0.3333, 0.4875], ["Ga", 0.3333, 0.6667, 0.4875], ["Ga", 0.3333, 0.1667, 0.4875], ["Ga", 0.5, 0.5, 0.4875], ["Ga", 0.6667, 0.8333, 0.4875], ["Ga", 0.5, 0.0, 0.4875], ["Ga", 0.6667, 0.3333, 0.4875], ["Ga", 0.8333, 0.6667, 0.4875], ["Ga", 0.8333, 0.1667, 0.4875], ["N", 0.1667, 0.6667, 0.4739], ["N", 0.3333, 1.0, 0.4739], ["N", 0.1667, 0.1667, 0.4739], ["N", 0.3333, 0.5, 0.4739], ["N", 0.5, 0.8333, 0.4739], ["N", 0.5, 0.3333, 0.4739], ["N", 0.6667, 0.6667, 0.4739], ["N", 0.8333, 1.0, 0.4739], ["N", 0.6667, 0.1667, 0.4739], ["N", 0.8333, 0.5, 0.4739], ["N", 0.0, 0.8333, 0.4739], ["N", 1.0, 0.3333, 0.4739], ["Ga", 0.1667, 0.6667, 0.4321], ["Ga", 0.3333, 1.0, 0.4321], ["Ga", 0.1667, 0.1667, 0.4321], ["Ga", 0.3333, 0.5, 0.4321], ["Ga", 0.5, 0.8333, 0.4321], ["Ga", 0.5, 0.3333, 0.4321], ["Ga", 0.6667, 0.6667, 0.4321], ["Ga", 0.8333, 1.0, 0.4321], ["Ga", 0.6667, 0.1667, 0.4321], ["Ga", 0.8333, 0.5, 0.4321], ["Ga", 0.0, 0.8333, 0.4321], ["Ga", 1.0, 0.3333, 0.4321], ["N", 0.0, 0.5, 0.4185], ["N", 0.1667, 0.8333, 0.4185], ["N", 0.0, 0.0, 0.4185], ["N", 0.1667, 0.3333, 0.4185], ["N", 0.3333, 0.6667, 0.4185], ["N", 0.3333, 0.1667, 0.4185], ["N", 0.5, 0.5, 0.4185], ["N", 0.6667, 0.8333, 0.4185], ["N", 0.5, 0.0, 0.4185], ["N", 0.6667, 0.3333, 0.4185], ["N", 0.8333, 0.6667, 0.4185], ["N", 0.8333, 0.1667, 0.4185], ["Ga", 0.0, 0.5, 0.3768], ["Ga", 0.1667, 0.8333, 0.3768], ["Ga", 0.0, 0.0, 0.3768], ["Ga", 0.1667, 0.3333, 0.3768], ["Ga", 0.3333, 0.6667, 0.3768], ["Ga", 0.3333, 0.1667, 0.3768], ["Ga", 0.5, 0.5, 0.3768], ["Ga", 0.6667, 0.8333, 0.3768], ["Ga", 0.5, 0.0, 0.3768], ["Ga", 0.6667, 0.3333, 0.3768], ["Ga", 0.8333, 0.6667, 0.3768], ["Ga", 0.8333, 0.1667, 0.3768], ["N", 0.1667, 0.6667, 0.3631], ["N", 0.3333, 1.0, 0.3631], ["N", 0.1667, 0.1667, 0.3631], ["N", 0.3333, 0.5, 0.3631], ["N", 0.5, 0.8333, 0.3631], ["N", 0.5, 0.3333, 0.3631], ["N", 0.6667, 0.6667, 0.3631], ["N", 0.8333, 1.0, 0.3631], ["N", 0.6667, 0.1667, 0.3631], ["N", 0.8333, 0.5, 0.3631], ["N", 0.0, 0.8333, 0.3631], ["N", 1.0, 0.3333, 0.3631], ["H", 0.3333, 1.0, 0.3414], ["H", 0.1667, 0.1667, 0.3414], ["H", 0.3333, 0.5, 0.3414], ["H", 0.5, 0.8333, 0.3414], ["H", 0.6667, 0.6667, 0.3414], ["H", 0.6667, 0.1667, 0.3414], ["H", 0.8333, 0.5, 0.3414], ["H", 0.0, 0.8333, 0.3414], ["H", 1.0, 0.3333, 0.3414], ["Ga", 0.0005, 0.4976, 0.0012], ["Ga", 0.1628, 0.8333, 0.9997], ["Ga", 0.9999, 0.998, 0.9982], ["Ga", 0.1639, 0.33, 0.0015], ["Ga", 0.3363, 0.6677, 0.0012], ["Ga", 0.3347, 0.1718, 0.9995], ["Ga", 0.5012, 0.505, 0.0001], ["Ga", 0.6746, 0.8341, 0.9988], ["Ga", 0.5003, 0.9976, 0.0018], ["Ga", 0.6691, 0.3386, 0.0008], ["Ga", 0.8316, 0.6639, 0.9982], ["Ga", 0.8403, 0.1675, 0.9998], ["N", 0.1684, 0.6688, 0.0134], ["N", 0.3331, 0.0014, 0.0128], ["N", 0.166, 0.1638, 0.0137], ["N", 0.3318, 0.4991, 0.0142], ["N", 0.5049, 0.8334, 0.0139], ["N", 0.5012, 0.3364, 0.0136], ["N", 0.6695, 0.6671, 0.0136], ["N", 0.8373, 0.001, 0.0135], ["N", 0.6688, 0.1682, 0.0127], ["N", 0.8358, 0.5019, 0.0141], ["N", 0.9968, 0.8311, 0.0131], ["N", 0.001, 0.3336, 0.015], ["Ga", 0.1669, 0.6672, 0.0552], ["Ga", 0.3328, 0.0003, 0.055], ["Ga", 0.166, 0.1655, 0.0551], ["Ga", 0.3331, 0.4997, 0.0555], ["Ga", 0.5014, 0.8331, 0.0554], ["Ga", 0.4999, 0.3338, 0.0552], ["Ga", 0.6676, 0.667, 0.055], ["Ga", 0.8342, 0.0, 0.0549], ["Ga", 0.6677, 0.1674, 0.055], ["Ga", 0.8338, 0.5011, 0.0554], ["Ga", 0.9988, 0.8329, 0.0547], ["Ga", 0.0, 0.3332, 0.0559], ["N", 0.0, 0.5, 0.069], ["N", 0.1667, 0.8333, 0.069], ["N", 0.0, 0.0, 0.069], ["N", 0.1667, 0.3333, 0.069], ["N", 0.3333, 0.6667, 0.069], ["N", 0.3333, 0.1667, 0.069], ["N", 0.5, 0.5, 0.069], ["N", 0.6667, 0.8333, 0.069], ["N", 0.5, 0.0, 0.069], ["N", 0.6667, 0.3333, 0.069], ["N", 0.8333, 0.6667, 0.069], ["N", 0.8333, 0.1667, 0.069], ["Ga", 0.0, 0.5, 0.1108], ["Ga", 0.1667, 0.8333, 0.1108], ["Ga", 0.0, 0.0, 0.1108], ["Ga", 0.1667, 0.3333, 0.1108], ["Ga", 0.3333, 0.6667, 0.1108], ["Ga", 0.3333, 0.1667, 0.1108], ["Ga", 0.5, 0.5, 0.1108], ["Ga", 0.6667, 0.8333, 0.1108], ["Ga", 0.5, 0.0, 0.1108], ["Ga", 0.6667, 0.3333, 0.1108], ["Ga", 0.8333, 0.6667, 0.1108], ["Ga", 0.8333, 0.1667, 0.1108], ["N", 0.1667, 0.6667, 0.1244], ["N", 0.3333, 1.0, 0.1244], ["N", 0.1667, 0.1667, 0.1244], ["N", 0.3333, 0.5, 0.1244], ["N", 0.5, 0.8333, 0.1244], ["N", 0.5, 0.3333, 0.1244], ["N", 0.6667, 0.6667, 0.1244], ["N", 0.8333, 1.0, 0.1244], ["N", 0.6667, 0.1667, 0.1244], ["N", 0.8333, 0.5, 0.1244], ["N", 0.0, 0.8333, 0.1244], ["N", 1.0, 0.3333, 0.1244], ["Ga", 0.1667, 0.6667, 0.1661], ["Ga", 0.3333, 1.0, 0.1661], ["Ga", 0.1667, 0.1667, 0.1661], ["Ga", 0.3333, 0.5, 0.1661], ["Ga", 0.5, 0.8333, 0.1661], ["Ga", 0.5, 0.3333, 0.1661], ["Ga", 0.6667, 0.6667, 0.1661], ["Ga", 0.8333, 1.0, 0.1661], ["Ga", 0.6667, 0.1667, 0.1661], ["Ga", 0.8333, 0.5, 0.1661], ["Ga", 0.0, 0.8333, 0.1661], ["Ga", 1.0, 0.3333, 0.1661], ["N", 0.0, 0.5, 0.1798], ["N", 0.1667, 0.8333, 0.1798], ["N", 0.0, 0.0, 0.1798], ["N", 0.1667, 0.3333, 0.1798], ["N", 0.3333, 0.6667, 0.1798], ["N", 0.3333, 0.1667, 0.1798], ["N", 0.5, 0.5, 0.1798], ["N", 0.6667, 0.8333, 0.1798], ["N", 0.5, 0.0, 0.1798], ["N", 0.6667, 0.3333, 0.1798], ["N", 0.8333, 0.6667, 0.1798], ["N", 0.8333, 0.1667, 0.1798], ["Ga", 0.0, 0.5, 0.2215], ["Ga", 0.1667, 0.8333, 0.2215], ["Ga", 0.0, 0.0, 0.2215], ["Ga", 0.1667, 0.3333, 0.2215], ["Ga", 0.3333, 0.6667, 0.2215], ["Ga", 0.3333, 0.1667, 0.2215], ["Ga", 0.5, 0.5, 0.2215], ["Ga", 0.6667, 0.8333, 0.2215], ["Ga", 0.5, 0.0, 0.2215], ["Ga", 0.6667, 0.3333, 0.2215], ["Ga", 0.8333, 0.6667, 0.2215], ["Ga", 0.8333, 0.1667, 0.2215], ["N", 0.1667, 0.6667, 0.2352], ["N", 0.3333, 1.0, 0.2352], ["N", 0.1667, 0.1667, 0.2352], ["N", 0.3333, 0.5, 0.2352], ["N", 0.5, 0.8333, 0.2352], ["N", 0.5, 0.3333, 0.2352], ["N", 0.6667, 0.6667, 0.2352], ["N", 0.8333, 1.0, 0.2352], ["N", 0.6667, 0.1667, 0.2352], ["N", 0.8333, 0.5, 0.2352], ["N", 0.0, 0.8333, 0.2352], ["N", 1.0, 0.3333, 0.2352], ["H", 0.3333, 1.0, 0.2569], ["H", 0.1667, 0.1667, 0.2569], ["H", 0.3333, 0.5, 0.2569], ["H", 0.5, 0.8333, 0.2569], ["H", 0.6667, 0.6667, 0.2569], ["H", 0.6667, 0.1667, 0.2569], ["H", 0.8333, 0.5, 0.2569], ["H", 0.0, 0.8333, 0.2569], ["H", 1.0, 0.3333, 0.2569], ["O", 0.8301, 0.6472, 0.9588], ["Tb", 0.3346, 0.0079, 0.936], ["Tb", 0.1541, 0.1665, 0.9323], ["O", 0.3117, 0.3499, 0.7555], ["Tb", 0.5311, 0.3893, 0.932], ["O", 0.8416, 0.3355, 0.9098], ["O", 0.1559, 0.3226, 0.9623], ["Tb", 0.4957, 0.9012, 0.7742], ["O", 0.345, 0.6723, 0.6389], ["O", 0.6625, 0.8342, 0.6358], ["O", 0.9348, 0.1055, 0.8407], ["O", 0.1853, 0.5282, 0.7961], ["Mg", 0.4962, 0.8831, 0.8729], ["O", 0.999, 0.489, 0.962], ["Tb", 0.0228, 0.953, 0.854], ["O", 0.8838, 0.2823, 0.7898], ["O", 0.5625, 0.1265, 0.776], ["Tb", 0.528, 0.8337, 0.9369], ["Tb", 0.7353, 0.9222, 0.8215], ["O", 0.9994, 0.4936, 0.6361], ["O", 0.0473, 0.0808, 0.6914], ["O", 0.8561, 0.1822, 0.9611], ["Tb", 0.1651, 0.6621, 0.9356], ["Tb", 0.8935, 0.4893, 0.8722], ["O", 0.4868, 0.2328, 0.8269], ["O", 0.6532, 0.4704, 0.8867], ["Tb", 0.1662, 0.641, 0.6669], ["Tb", 0.6214, 0.172, 0.7278], ["O", 0.676, 0.36, 0.6381], ["O", 0.4278, 0.2446, 0.7065], ["O", 0.189, 0.9876, 0.7417], ["Tb", 0.6822, 0.1772, 0.9402], ["Tb", 0.5444, 0.434, 0.7341], ["O", 0.2659, 0.8518, 0.7828], ["O", 0.8657, 0.8082, 0.8842], ["O", 0.6352, 0.1695, 0.6815], ["Tb", 0.6435, 0.672, 0.8722], ["O", 0.7262, 0.4114, 0.7272], ["O", 0.1782, 0.491, 0.9184], ["O", 0.1151, 0.6295, 0.7481], ["O", 0.9683, 0.9477, 0.6348], ["Mg", 0.8535, 0.4989, 0.9411], ["O", 0.9837, 0.6381, 0.9094], ["O", 0.4141, 0.0039, 0.8636], ["O", 0.8932, 0.8547, 0.8159], ["O", 0.4282, 0.6731, 0.7596], ["O", 0.7043, 0.8857, 0.6928], ["Tb", 0.502, 0.7435, 0.7161], ["Mg", 0.2288, 0.8708, 0.8799], ["O", 0.1955, 0.3655, 0.6373], ["Tb", 0.0788, 0.6548, 0.7934], ["O", 0.4883, 0.5127, 0.9615], ["O", 0.6091, 0.6669, 0.8257], ["Tb", 0.5548, 0.2308, 0.871], ["Tb", 0.6389, 0.9917, 0.6593], ["Tb", 0.2275, 0.4213, 0.8809], ["O", 0.1609, 0.9811, 0.9034], ["O", 0.6814, 0.8957, 0.8667], ["Tb", 0.2108, 0.1699, 0.7252], ["Tb", 0.9369, 0.6097, 0.7207], ["O", 0.3404, 0.1848, 0.9598], ["Tb", 0.8391, 0.3484, 0.6647], ["Mg", 0.2488, 0.8493, 0.7359], ["O", 0.9979, 0.087, 0.7509], ["Tb", 0.3403, 0.9951, 0.8199], ["O", 0.8898, 0.7165, 0.6834], ["Mg", 0.3147, 0.4855, 0.9458], ["Mg", 0.0059, 0.336, 0.9383], ["O", 0.0542, 0.4414, 0.8572], ["Tb", 0.7607, 0.6311, 0.7997], ["Tb", 0.0859, 0.8948, 0.6696], ["O", 0.3331, 0.8269, 0.9084], ["O", 0.5058, 0.1909, 0.9157], ["Tb", 0.4823, 0.214, 0.6607], ["O", 0.1997, 0.0854, 0.8085], ["O", 0.5851, 0.602, 0.706], ["O", 0.7131, 0.9484, 0.7763], ["O", 0.6879, 0.8392, 0.9602], ["O", 0.1383, 0.8369, 0.8425], ["O", 0.6321, 0.0181, 0.9068], ["Tb", 0.8279, 0.136, 0.8803], ["O", 0.2716, 0.1361, 0.6405], ["O", 0.4831, 0.8591, 0.8218], ["Tb", 0.0411, 0.9468, 0.7765], ["O", 0.9918, 0.4837, 0.6943], ["O", 0.4881, 0.0308, 0.6364], ["O", 0.8033, 0.1517, 0.725], ["O", 0.1571, 0.8337, 0.96], ["O", 0.3435, 0.6689, 0.9614], ["O", 0.8445, 0.1635, 0.6399], ["Tb", 0.2214, 0.5089, 0.7486], ["Tb", 0.3678, 0.3053, 0.8013], ["O", 0.0313, 0.2096, 0.9013], ["O", 0.1598, 0.7888, 0.6981], ["Tb", 0.7019, 0.7029, 0.6671], ["O", 0.2789, 0.3897, 0.8318], ["O", 0.0115, 0.9913, 0.959], ["O", 0.3082, 0.5767, 0.6973], ["O", 0.5918, 0.4319, 0.7822], ["O", 0.4988, 0.9884, 0.9616], ["O", 0.6777, 0.3557, 0.9611], ["O", 0.4201, 0.6439, 0.8706], ["Mg", 0.8534, 0.1351, 0.7636], ["O", 0.7461, 0.2565, 0.8515], ["Tb", 0.9497, 0.8147, 0.9289], ["Tb", 0.0454, 0.3227, 0.8207], ["Tb", 0.0488, 0.1579, 0.6501], ["O", 0.3394, 0.3642, 0.9121], ["O", 0.4572, 0.92, 0.7275], ["Tb", 0.7003, 0.3012, 0.8044], ["Tb", 0.3906, 0.629, 0.8231], ["Mg", 0.3548, 0.5183, 0.6574], ["O", 0.9287, 0.7119, 0.7674], ["Mg", 0.8723, 0.027, 0.7144], ["O", 0.1458, 0.7989, 0.6373], ["O", 0.8593, 0.5309, 0.8212], ["O", 0.5191, 0.5174, 0.6414]]}, "definitions": "The barrier for holes is the channel's valence edge less the insulator's, and that for electrons is the insulator's conduction edge less the channel's. By our own rule, the glass's valence edge passes over one filled level for every 20 anions, which in oxides usually puts it 0.2 to 0.7 eV under the highest, and with nitrogen can put it further. Its conduction edge passes over up to as many empty levels that are spread over fewer than ten atoms.", "run_times": ["r²SCAN and HSE06 on the channel's crystal in our DFT code (4 atoms): 11 s on 16 vCPUs (Intel Xeon).", "melt, quench and vibrations of the glass with PET-MAD, 6 runs (96 atoms): 1,300 to 1,656 s each on 4 vCPUs (AMD EPYC).", "r²SCAN relaxation of the glass in our DFT code, 6 runs (96 atoms): 92 to 637 s each on 16 vCPUs (AMD EPYC, Intel Xeon).", "levels of the glass in our DFT code, once with HSE06 and twice with dielectric-dependent PBE0, 6 runs (96 atoms): 209 to 349 s each on 16 vCPUs (AMD EPYC, Intel Xeon).", "melt and quench of the insulator on the channel with PET-MAD, 10 runs (285 atoms): 995 to 2,160 s each on 16 vCPUs (AMD EPYC, Intel Xeon).", "r²SCAN relaxation of the stack in our DFT code, 10 runs (375 atoms): 331 to 1,245 s each on 16 vCPUs (AMD EPYC, Intel Xeon)."]}